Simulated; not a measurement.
{"property": "segregation of a dopant, solute or vacancy to a planar fault", "host": "Ir", "host_structure": "fcc", "fault": "coherent twin boundary on (1 1 1)", "guest": "Mg on a site of Ir", "series": ["Guests on sites of Ir at the coherent twin boundary on (1 1 1) in fcc Ir"], "definition": "A segregation energy is that of the cell with the guest at a site, less that with it at the reference, 8.9 Å from the fault's middle. A negative one means that the fault binds the guest.", "method": "r²SCAN, with plane waves and PAW, in a fixed periodic cell of 192 sites, in which the faults lie 18 Å apart and the guest 9.4 Å from its images. The learned potential PET-MAD, which knows no charge, relaxed 15 starts, with the guest or its neighbours pushed off each site. r²SCAN relaxed every atom, from each ideal site, keeping each start's symmetry. The plane waves faded out smoothly about a cutoff of 570 eV, with Gaussian smearing of 0.2 eV, and energies are taken to zero width. It was relaxed on 4×4×1 k-points, and its energy is on 7×7×2. The DFT code's search for lower electronic states ran on each final structure, on the coarser mesh, and included magnetic ones. PBEsol and RPBE repeated the main sites as single points on r²SCAN's structures, at 330 and 330 eV. The structures were scaled by 0.996 for PBEsol and 1.011 for RPBE, which brings the pure host to that functional's own volume. There is no spin–orbit coupling, and no vibration or temperature. Neighbours are listed out to 3.32 Å, or to 1.22 times the nearest one's distance if that is more.", "known_errors": "No segregation energy has been checked directly. The changes that they imply in an intrinsic fault's energy missed their check against four measured alloys of Cu and Ag, with 5 to 10% of solute: all fell, as measured, but the median error was 75% (8 mJ/m²), and the three of Cu fell too far. Wider or longer cells, or denser k-meshes, moved the energies of ten substitutional solutes in nonmagnetic elemental metals by 0.005 eV (5%) on average, and at most by 0.02. Larger cells weren't tried in compounds. A search with three times the starts and no symmetry changed one of 13 cases drawn at random, none of them an interstitial, by over 0.01 eV. That was Ni in TiN, by 0.06, which can leave its site in several directions. A metal's expansion is an estimate, corrected by the finer mesh's stress and a guessed stiffness, and can differ by 0.05 Å from its relaxed structure's.", "segregation_energy_on_the_site_nearest_the_fault's_middle_eV": {"r2SCAN": -0.171, "PBEsol": -0.178, "RPBE": -0.161}, "agreement": "The methods agree on the sign. They span 0.017, or 10% of their mean size.", "sites": [{"height_ang": 0.0, "segregation_energy_eV": {"r2SCAN": -0.171, "PBEsol": -0.178, "RPBE": -0.161}, "r2SCAN": {"without_the_guest": {"stacking": "hexagonal", "neighbours_ang": "6 Ir at 2.719, 6 Ir at 2.727", "bader_charge_e": -0.02}, "neighbours_ang": "12 Ir at 2.730", "move_off_the_site_ang": 0.0, "bader_charge_e": 1.64, "segregation_on_the_coarser_mesh_eV": -0.166}}, {"height_ang": -2.23, "segregation_energy_eV": {"r2SCAN": -0.139, "PBEsol": -0.116, "RPBE": -0.11}, "r2SCAN": {"without_the_guest": {"stacking": "cubic", "neighbours_ang": "3 Ir at 2.710, 6 Ir at 2.719, 3 Ir at 2.727", "bader_charge_e": 0.01}, "neighbours_ang": "6 Ir at 2.717, 3 Ir at 2.728, 3 Ir at 2.743", "move_off_the_site_ang": 0.02, "bader_charge_e": 1.64, "segregation_on_the_coarser_mesh_eV": -0.139}}, {"height_ang": -4.44, "segregation_energy_eV": {"r2SCAN": 0.043}, "r2SCAN": {"without_the_guest": {"stacking": "cubic", "neighbours_ang": "3 Ir at 2.710, 9 Ir at 2.720", "bader_charge_e": 0.0}, "neighbours_ang": "6 Ir at 2.720, 6 Ir at 2.729", "move_off_the_site_ang": 0.01, "bader_charge_e": 1.64, "segregation_on_the_coarser_mesh_eV": 0.041}}, {"height_ang": -6.66, "segregation_energy_eV": {"r2SCAN": 0.025}, "r2SCAN": {"without_the_guest": {"stacking": "cubic", "neighbours_ang": "12 Ir at 2.720", "bader_charge_e": 0.0}, "neighbours_ang": "6 Ir at 2.721, 6 Ir at 2.736", "move_off_the_site_ang": 0.0, "bader_charge_e": 1.64, "segregation_on_the_coarser_mesh_eV": 0.033}}, {"height_ang": -8.88, "role": "the reference", "stands_at_eV": 0.0, "r2SCAN": {"without_the_guest": {"stacking": "cubic", "neighbours_ang": "12 Ir at 2.719", "bader_charge_e": 0.0}, "neighbours_ang": "6 Ir at 2.721, 6 Ir at 2.734", "move_off_the_site_ang": 0.0, "bader_charge_e": 1.64}}], "change_in_the_fault's_energy_for_each_percent_of_those_sites_mJ_per_m2": {"about": "It's an estimate for dilute guests spread at random, with no segregation. One part sums the energies on the 5 atomic planes of Ir nearest the fault, and is uncertain by about 3.1, from the reference alone. The other is from the fault's own stress, as each per cent changes the lattice by +0.014%, taken as alike along all axes.", "r2SCAN": -9.2, "its_parts": {"from_the_sites": -9.1, "from_the_lattice": -0.1}}, "relaxation_volume_at_the_reference_from_the_cell's_pressure_r2SCAN_ang3": 0.6, "clean_fault_r2SCAN": {"energy_mJ_per_m2": 203, "expansion_along_the_normal_ang": 0.0, "volume_for_each_site_ang3": 14.22}, "perfect_crystal_r2SCAN": {"space_group": "Fm-3m (225)", "unstrained_cell_to_which_the_indices_refer": {"a_ang": 3.845, "b_ang": 3.845, "c_ang": 3.845, "alpha": 90.0, "beta": 90.0, "gamma": 90.0}, "bulk_modulus_at_fixed_shape_and_sites_GPa": 377}, "structures_r2SCAN": {"about": "The atoms are those nearest the guest, in Å from it, with z along the fault's normal.", "cell_ang": [[8.157, -4.709, 0.0], [0.0, 9.419, 0.0], [0.0, 0.0, 35.528]], "at_a_height_of_0.0_ang": ["Mg 0.000 0.000 0.000", "Ir -1.363 0.787 -2.228", "Ir -1.363 0.787 2.228", "Ir 0.000 -1.574 -2.228", "Ir 0.000 -1.574 2.228", "Ir 1.363 0.787 -2.228", "Ir 1.363 0.787 2.228", "Ir 1.360 2.368 0.000", "Ir 2.731 -0.006 0.000", "Ir -1.371 -2.362 0.000", "Ir 1.371 -2.362 0.000", "Ir -2.731 -0.006 0.000", "Ir -1.360 2.368 0.000", "Ir -2.706 -1.563 -2.219", "Ir -2.706 -1.563 2.219", "Ir 2.706 -1.563 -2.219", "Ir 2.706 -1.563 2.219", "Ir 0.000 3.125 -2.219", "Ir 0.000 3.125 2.219", "Ir -1.358 -0.784 -4.434", "Ir -1.358 -0.784 4.434", "Ir 0.000 1.568 -4.434", "Ir 0.000 1.568 4.434", "Ir 1.358 -0.784 -4.434", "Ir 1.358 -0.784 4.434", "Ir -4.078 -2.354 0.000", "Ir 0.000 4.708 0.000", "Ir 4.078 -2.354 0.000", "Ir 4.076 0.787 -2.228", "Ir 4.076 0.787 2.228"], "at_the_reference": ["Mg 0.000 0.000 0.000", "Ir 1.361 2.357 0.000", "Ir 2.721 0.000 0.000", "Ir -1.361 -2.357 0.000", "Ir 1.361 -2.357 0.000", "Ir -2.721 0.000 0.000", "Ir -1.361 2.357 0.000", "Ir 1.366 0.789 -2.233", "Ir -1.366 -0.789 2.233", "Ir 1.366 -0.789 2.233", "Ir 0.000 -1.577 -2.233", "Ir 0.000 1.577 2.233", "Ir -1.366 0.789 -2.233", "Ir 2.708 1.563 2.210", "Ir -2.708 -1.563 -2.210", "Ir 0.000 -3.127 2.210", "Ir 2.708 -1.563 -2.210", "Ir -2.708 1.563 2.210", "Ir 0.000 3.127 -2.210", "Ir -4.078 -0.788 2.219", "Ir 2.721 3.138 -2.219", "Ir -2.721 -3.138 2.219", "Ir 4.078 0.788 -2.219", "Ir 4.078 2.355 0.000", "Ir -1.357 -3.925 -2.219", "Ir 0.000 4.709 0.000", "Ir 2.721 -3.138 2.219", "Ir 1.357 -3.925 -2.219", "Ir 4.078 -0.788 2.219", "Ir -4.078 0.788 -2.219"]}, "run_times": ["r²SCAN relaxation of the perfect crystal, in the DFT code (1 atoms): 14 s on 8 vCPUs (AMD EPYC).", "r²SCAN relaxation of a fault, with single points of it and of the perfect crystal, in the DFT code, in which at least one calculation stopped for want of memory (16 atoms): 831 s on 16 vCPUs (AMD EPYC).", "a search of a guest's sites and forms on the learned potential PET-MAD (192 atoms): 119 s on 16 vCPUs (AMD EPYC).", "r²SCAN runs of the wide cell without a guest, in the DFT code (192 atoms): 155 s on 16 vCPUs (Intel Xeon).", "r²SCAN runs of the wide cell without a guest, in the DFT code (192 atoms): 569 s on 32 vCPUs (AMD EPYC).", "r²SCAN relaxation and single point of a guest at one site, in the DFT code, 5 runs (192 atoms): 3,098 to 4,328 s each on 32 vCPUs (AMD EPYC, Intel Xeon).", "PBEsol search for the perfect crystal's volume, in the DFT code (1 atoms): 5 s on 8 vCPUs (AMD EPYC).", "PBEsol single points on r²SCAN's structures, in the DFT code, 3 runs (192 atoms): 1,936 to 2,529 s each on 16 vCPUs (AMD EPYC).", "RPBE search for the perfect crystal's volume, in the DFT code (1 atoms): 4 s on 8 vCPUs (AMD EPYC).", "RPBE single points on r²SCAN's structures, in the DFT code, 3 runs (192 atoms): 928 to 1,796 s each on 16 vCPUs (AMD EPYC)."]}